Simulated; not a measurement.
{"formula": "Mg2AuZn", "space_group": "Cmcm", "property": "electric field gradients and quadrupole couplings", "method": {"name": "r²SCAN", "program": "dft", "known_error": "These runs use's own PAW data, which differ from the ground state's."}, "notes": ["The gradients are for atoms at rest. Vzz is the tensor's principal value of largest size. A coupling is the size of eQVzz/h, for the isotope's tabulated quadrupole moment Q (Stone, IAEA, INDC(NDS)-0833, 2021).", "Spin–orbit coupling is left out, which can move the gradients at and beside Au. In our tests it moved some heavy elements' by next to nothing, and Bi's in Bi₂Se₃ by over half."], "caution": "Some of these results are doubtful; see the notes after them.", "structure": {"cell": {"a": 8.246, "b": 6.938, "c": 5.006}, "sites": [["Mg", "8g", 0.1846, 0.3457, 0.25], ["Au", "4c", 0, 0.6711, 0.25], ["Zn", "4a", 0, 0, 0]], "relaxed_in": "r²SCAN", "starting_structure": "a guess, made by putting other elements into another crystal's structure, and relaxing or resizing it with learned potentials"}, "values": {"sites": {"Mg": {"Vzz_1e21_V_per_m2": -1.28, "asymmetry": 0.6, "isotope": "25Mg", "quadrupole_coupling_size_MHz": 6.14, "highest_NQR_line_MHz": 1.74}, "Au": {"Vzz_1e21_V_per_m2": 5.87, "asymmetry": 0.15, "Vzz_axis": "along c", "isotope": "197Au", "quadrupole_coupling_size_MHz": 77.7, "highest_NQR_line_MHz": 39.0}, "Zn": {"Vzz_1e21_V_per_m2": 6.37, "asymmetry": 0.72, "isotope": "67Zn", "quadrupole_coupling_size_MHz": 18.8, "highest_NQR_line_MHz": 5.2}}}, "ground_state": {"method": "r²SCAN", "program": "dft", "energy_above_hull_meV_per_atom": 5, "magnetic_order": "none"}, "notes_on_the_results": {"notes": ["By Löwdin's projections in the DFT code, Au's d orbitals hold 9.80 electrons, and dxy + dx²−y² − (dxz + dyz)/2 − dz² is 0.00, with z along the axis of Vzz. These counts move charge from anions to cations, so they compare only between sites with like neighbours, and to about 0.03 electron. A positive imbalance makes Vzz more positive, but uneven p orbitals, which aren't counted, often outweigh it.", "The gradient at Au is less sure than the known error says. Those of linear gold(I) were 11 to 38% too small, and those of square-planar gold(III) up to 1.9 mm/s off, most of all where the measured one is near zero.", "At Mg and Zn, a coarser mesh of k-points may change the gradient by up to a quarter, or by 0.04 × 10²¹ V/m² where it is small.", "The remaining notes are on the crystal's structure and ground state.", "Learned potentials relaxed some other structures of this formula and put them higher, and DFT didn't calculate them, so one may still be lower."]}, "run_times": {"this_property": ["r²SCAN single point with electric field gradients (8 atoms, 2,704 k-points): 2.2 min on 4 vCPUs (Intel Xeon).", "r²SCAN single point with electric field gradients on a coarser k-mesh as a check (8 atoms, 1,296 k-points): 20 s on 4 vCPUs (Intel Xeon).", "r²SCAN single point (8 atoms, 588 k-points): 19 s on 4 vCPUs (AMD EPYC).", "Together these used 12 vCPU-minutes."]}}